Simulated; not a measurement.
{"formula": "Sc2Hf3N4", "space_group": "P-3m1", "property": "vacancy", "of": {"defect": "Sc vacancy", "charge": 0}, "method": {"name": "r²SCAN supercell, relaxed in a fixed cell", "program": "dft", "known_error": "In 25 pure metals the vacancy's energy was 0.3 eV from the measured one on average and up to 1.1 eV off; no alloy or metallic compound was checked, and of magnetic compounds only two oxides, whose O vacancies were 0.3 and 0.9 eV too high."}, "notes": ["It is in a supercell of 81 atoms that repeats every 9.6 Å.", "In the compound the chemical potential of Sc is at most its element's, and wherever it is lower, the vacancy costs less by as much.", "The values leave out spin–orbit coupling."], "structure": {"cell": {"a": 3.199, "c": 12.966}, "sites": [["Sc", "2d", "1/3", "2/3", 0.2038], ["Hf", "1a", 0, 0, 0], ["Hf", "2d", "1/3", "2/3", 0.5992], ["N", "2c", 0, 0, 0.3006], ["N", "2d", "1/3", "2/3", 0.9038]], "relaxed_in": "r²SCAN", "starting_structure": "a calculated one from the Alexandria database"}, "values": {"formation_energy_with_its_atom_put_in_its_element_eV": 4.16, "the_same_with_no_atom_moved_eV": 5.37, "element_as": "hcp Sc (space group P6_3/mmc, ferromagnetic in r²SCAN, unlike the real metal; the moments lower that metal by about 40 meV per Sc atom)", "change_of_net_moment_muB": 0.0}, "ground_state": {"method": "r²SCAN", "program": "dft", "energy_above_hull_meV_per_atom": 11, "magnetic_order": "none"}, "notes_on_the_results": {"notes": ["Relaxing moves the nearest atoms: 6 N by 0.12 Å outwards on average.", "A learned potential (PET-OMat) gave DFT its first guess, and found no other low minimum by pushing the atoms around this vacancy."]}, "run_times": {"this_property": ["The learned potential PET-OMat, relaxations of a supercell with a vacancy (80 atoms, 1 defect position): 43 s on 16 vCPUs (AMD EPYC).", "r²SCAN relaxation in a fixed cell, 2 runs (18 k-points): 58 s (81 atoms, 4 steps) and 63 s (80 atoms, 5 steps) on 16 vCPUs (AMD EPYC).", "r²SCAN single point, 5 runs: from 47 s (80 atoms, 18 k-points) to 2.4 min (80 atoms, 144 k-points) on 16 vCPUs (AMD EPYC), summing to 7.0 min.", "r²SCAN single point (9 atoms, 162 k-points): 20 s on 4 vCPUs (AMD EPYC).", "Together these used 2.6 vCPU-hours.", "Its runs, timed or not, include those on the perfect crystal, but not any shared ones behind its element's energy."]}}